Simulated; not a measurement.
{"material": "amorphous SiO₂/largely crystalline HfO₂ with an oxide layer of 75% P and 25% Al", "family": "dipole layers between amorphous silica and largely crystalline hafnia", "design": {"dopant": "P", "codopant": "Al", "share": 25}, "added_cations_1e14_per_cm2": {"Al": 1.81, "P": 5.44}, "method": "Learned potentials made this structure. NEP89 quenched the two films, and PET-MAD relaxed them, and then, with every mass set to 25 u, melted the middle of the stack at 5000 K, held it at 3200 K for 4.5 ps, cooled it to 1400 K in 9 ps and then to 100 K, and relaxed it. r²SCAN at 500 eV (PAW, Γ point, dipole correction) then relaxed it for up to 12 steps, towards 0.12 eV/Å. Atoms tagged 0 stayed where the potentials put them, and those tagged 2 moved as one body. The undoped stacks' and crystalline oxides' values were calculated beforehand in the DFT code, with the same PAW files. A threshold shift is the vacuum step of a blank, which is the same stack with a layer of HfO₂, less this stack's. In trials with P alone, no chain of bonds joined the silica to the hafnia in 3 of 16 cells. The shift of such a cell is that of two separate faces with the oxide between them, and not of a bonded gate stack.", "check_against_measurements": "This method missed its check: for six elements, differences between mean shifts were 0.32 V off, where 0.25 was allowed and predicting no change gives 0.44. That supports a large change's direction, and not its size. The other quantities are unchecked. Measured with Al alone, in other stacks: +40 mV for each 10¹⁴/cm² (Suarez-Segovia et al., IEEE Electron Device Letters), and +0.12 V for 0.56 nm of its oxide (Zheng et al., IEEE Transactions on Electron Devices, 2022). No measured shift was compared for P.", "limits": "There is no silicon channel, gate metal or fixed charge, and the layer was put at the interface by hand. The potentials have no explicit long-range electrostatics. PET-MAD's energies favour large dipoles more than r²SCAN's do, so it probably exaggerates differences between layers. The slab's free faces can set its gap. The melt's height is fixed by an assumed volume for each oxide, which the added thickness mostly repeats.", "note": "This is one small glass. Its step scatters from glass to glass by 0.6 to 1.2 V, depending on the layer, so only the mean of many is a prediction. A state's shares are as the DFT code divides it among the atoms, and another division would give other shares.", "zero_of_the_shifts": "The blank only adds HfO₂ to HfO₂, which should shift nothing, yet its vacuum step lies 0.26 ± 0.05 V from that of the stack with no layer, for an unknown cause. So the zero of these shifts is unsure by about that much, and those from the blank were mostly more negative than the measured ones.", "threshold_shift_of_all_cells_V": {"mean": -0.291, "standard_error": 0.093, "cells": 126, "mean_from_the_stack_with_no_layer": -0.027}, "r2SCAN": {"vacuum_step_hafnia_less_silica_eV": -1.511, "slab_gap_eV": 4.069, "highest_filled_state_shares": {"Si": 0.0, "O": 0.95, "Hf": 0.05, "Al": 0.0, "P": 0.0}, "lowest_empty_state_shares": {"Si": 0.0, "O": 0.39, "Hf": 0.61, "Al": 0.0, "P": 0.0}, "threshold_shift_V": -0.284, "largest_force_left_eV_per_angstrom": 0.117, "dopants": {"Al": {"effective_coordination_number": 4.78, "oxygen_bond_angstrom": 1.869, "share_of_its_oxygens_on_Si": 0.2, "share_of_its_oxygens_on_Hf": 0.4}, "P": {"effective_coordination_number": 3.91, "oxygen_bond_angstrom": 1.538, "share_of_its_oxygens_on_Si": 0.05, "share_of_its_oxygens_on_Hf": 0.68}}, "Si_O_Si_bridges": 48, "oxygens_on_one_Si": 1, "O_O_bonds": 0}, "structure_from_the_learned_potentials": {"cell_angstrom": [10.5, 10.5, 30.0], "elements": "Si O O Si O O Si O O O O O O O O O O O Si Si O Si O O O O Si Si O O Si O O Si Si O Si O Si Si O O O O Si Si O O O O O O O Si Si O O O Si Si Si O O Si O O O Si O O O Si O O O O Hf O O O O Hf O O O O Hf O O O O O O Hf O Hf O O Hf O O O O Hf Hf Hf Hf Hf O Hf Hf Hf Hf O Hf Hf Hf O Hf O O O O Hf O Hf O O O O O O O O O O Hf O O Hf O Hf O O O O O O Al P O O O O O P O O O O P O P O Al O O P P O", "tags": "00100110100011011001000010011011101100100111100001101101110010010111010111121121111211222212122221221222112121112122112211122111221212221122211211111111111111111111111111", "positions_angstrom": [[9.808, 4.388, 6.097], [6.827, 3.411, 7.891], [9.707, 6.638, 12.161], [0.954, 9.727, 6.545], [6.502, 7.398, 5.549], [4.872, 6.722, 10.007], [2.987, 4.5, 9.25], [2.878, 5.903, 8.453], [8.595, 7.604, 9.88], [0.759, 0.532, 5.559], [5.803, 4.938, 6.101], [9.678, 7.114, 7.552], [5.21, 5.538, 12.452], [4.334, 1.04, 11.624], [9.866, 4.404, 7.712], [3.032, 8.35, 9.297], [9.644, 1.261, 12.063], [4.779, 7.23, 7.386], [6.358, 0.833, 6.533], [8.671, 0.201, 11.261], [8.28, 4.0, 5.703], [10.03, 7.358, 5.989], [0.396, 3.266, 5.604], [7.738, 0.859, 7.431], [6.232, 4.475, 10.274], [0.888, 8.255, 5.863], [6.811, 3.658, 6.294], [9.678, 7.87, 11.081], [2.38, 9.869, 11.332], [4.859, 0.7, 7.249], [10.44, 4.023, 9.149], [4.162, 8.082, 16.662], [6.088, 2.866, 12.275], [3.263, 0.778, 7.683], [5.822, 3.388, 9.144], [3.257, 4.808, 10.838], [3.914, 7.117, 8.729], [10.159, 9.804, 7.567], [5.868, 1.525, 11.377], [6.037, 6.415, 6.744], [4.265, 3.652, 8.71], [10.408, 3.838, 12.274], [5.973, 1.923, 9.805], [1.551, 3.838, 9.066], [4.107, 6.113, 11.317], [0.844, 1.93, 6.409], [7.196, 6.24, 7.902], [6.655, 10.052, 5.552], [10.175, 5.834, 5.423], [1.701, 1.891, 11.408], [9.85, 5.184, 10.126], [2.39, 1.992, 6.972], [0.711, 8.032, 10.561], [2.88, 0.85, 10.904], [7.415, 8.677, 5.946], [9.128, 9.23, 11.777], [10.03, 2.694, 9.99], [3.103, 0.949, 9.295], [9.21, 0.554, 8.078], [8.287, 7.394, 8.321], [0.144, 2.406, 11.473], [6.299, 2.237, 5.688], [8.869, 8.301, 5.301], [2.279, 8.373, 10.755], [10.222, 1.77, 7.609], [7.934, 4.804, 12.161], [7.098, 0.482, 11.633], [6.402, 4.405, 11.897], [7.6, 8.695, 7.588], [8.95, 0.297, 9.659], [2.43, 9.941, 7.213], [9.476, 5.086, 11.719], [1.215, 2.765, 14.863], [5.798, 1.833, 15.2], [6.211, 5.482, 21.064], [6.304, 9.005, 24.687], [4.946, 2.035, 17.268], [0.168, 9.032, 17.414], [2.806, 9.008, 24.689], [8.282, 5.209, 18.939], [6.687, 7.836, 20.413], [10.161, 9.508, 19.435], [2.346, 6.54, 17.134], [4.551, 6.603, 22.685], [0.709, 5.691, 18.859], [4.22, 3.452, 18.589], [4.549, 2.605, 24.261], [9.802, 6.566, 24.646], [1.053, 9.327, 22.876], [2.803, 3.753, 24.699], [9.855, 5.378, 21.109], [6.3, 1.312, 24.632], [1.86, 8.439, 15.537], [2.803, 10.442, 23.156], [1.045, 1.357, 22.676], [6.305, 10.443, 23.159], [4.549, 1.352, 22.675], [1.495, 8.529, 19.888], [9.804, 10.447, 23.162], [9.804, 9.01, 24.694], [9.698, 2.756, 20.458], [4.554, 9.325, 22.87], [8.053, 1.356, 22.68], [4.554, 7.859, 24.266], [1.147, 1.958, 20.629], [7.883, 1.667, 20.658], [1.05, 2.605, 24.266], [2.682, 4.783, 18.526], [6.298, 3.754, 24.689], [0.871, 6.711, 20.531], [8.054, 6.336, 20.507], [9.907, 4.083, 18.894], [8.056, 7.859, 24.266], [9.565, 7.771, 20.237], [6.301, 5.193, 23.165], [2.801, 5.194, 23.171], [4.823, 6.849, 20.559], [6.295, 2.774, 20.764], [1.053, 7.861, 24.271], [9.801, 1.314, 24.636], [4.23, 0.958, 18.918], [2.852, 0.388, 21.067], [0.67, 0.21, 15.621], [9.803, 5.196, 23.172], [8.056, 6.605, 22.684], [9.925, 1.984, 15.661], [9.638, 0.147, 21.017], [6.48, 0.093, 20.729], [8.054, 4.079, 22.879], [8.057, 9.328, 22.874], [2.882, 5.945, 20.56], [2.803, 6.566, 24.642], [6.327, 8.017, 17.816], [2.799, 1.312, 24.627], [1.052, 4.08, 22.884], [6.306, 6.563, 24.636], [2.9, 9.94, 19.286], [2.842, 2.993, 21.159], [4.548, 4.076, 22.874], [8.051, 2.607, 24.266], [9.8, 3.756, 24.698], [4.445, 2.056, 20.628], [1.037, 0.542, 19.208], [1.049, 6.608, 22.688], [5.545, 6.087, 16.212], [8.127, 9.713, 18.642], [6.266, 0.328, 17.579], [3.492, 3.977, 14.629], [4.725, 5.271, 14.771], [5.268, 7.09, 17.323], [8.622, 0.531, 16.48], [6.217, 4.283, 14.503], [4.503, 8.762, 19.725], [8.188, 2.791, 14.915], [1.393, 3.363, 19.184], [2.516, 3.208, 15.546], [9.948, 3.089, 17.166], [4.626, 6.295, 18.514], [8.088, 1.671, 18.624], [3.056, 7.291, 11.745], [2.895, 7.339, 16.007], [6.515, 3.356, 16.848], [1.233, 9.626, 16.508], [2.487, 10.01, 17.273], [6.312, 9.257, 19.439], [3.427, 6.621, 14.77], [3.271, 2.003, 16.146], [7.787, 0.461, 17.733], [6.712, 3.049, 15.327], [2.155, 4.129, 16.703]]}, "structure_after_r2SCAN": {"cell_angstrom": [10.5, 10.5, 30.0], "elements": "Si O O Si O O Si O O O O O O O O O O O Si Si O Si O O O O Si Si O O Si O O Si Si O Si O Si Si O O O O Si Si O O O O O O O Si Si O O O Si Si Si O O Si O O O Si O O O Si O O O O Hf O O O O Hf O O O O Hf O O O O O O Hf O Hf O O Hf O O O O Hf Hf Hf Hf Hf O Hf Hf Hf Hf O Hf Hf Hf O Hf O O O O Hf O Hf O O O O O O O O O O Hf O O Hf O Hf O O O O O O Al P O O O O O P O O O O P O P O Al O O P P O", "tags": "00100110100011011001000010011011101100100111100001101101110010010111010111121121111211222212122221221222112121112122112211122111221212221122211211111111111111111111111111", "positions_angstrom": [[9.808, 4.388, 6.097], [6.827, 3.411, 7.891], [9.762, 6.629, 12.154], [0.954, 9.727, 6.545], [6.502, 7.398, 5.549], [4.881, 6.704, 9.982], [2.989, 4.491, 9.232], [2.878, 5.903, 8.453], [8.593, 7.585, 9.884], [0.759, 0.532, 5.559], [5.803, 4.938, 6.101], [9.678, 7.114, 7.552], [5.21, 5.58, 12.397], [4.353, 0.955, 11.585], [9.866, 4.404, 7.712], [3.05, 8.366, 9.277], [9.665, 1.263, 12.065], [4.779, 7.23, 7.386], [6.358, 0.833, 6.533], [8.706, 0.174, 11.252], [8.28, 4.0, 5.703], [10.03, 7.358, 5.989], [0.396, 3.266, 5.604], [7.738, 0.859, 7.431], [6.184, 4.402, 10.354], [0.888, 8.255, 5.863], [6.811, 3.658, 6.294], [9.702, 7.849, 11.066], [2.34, 9.856, 11.314], [4.859, 0.7, 7.249], [10.48, 4.019, 9.128], [4.312, 8.089, 16.127], [6.186, 2.718, 12.176], [3.263, 0.778, 7.683], [5.823, 3.374, 9.165], [3.234, 4.804, 10.821], [3.914, 7.117, 8.729], [10.159, 9.804, 7.567], [5.887, 1.419, 11.286], [6.037, 6.415, 6.744], [4.265, 3.652, 8.71], [10.467, 3.826, 12.258], [5.951, 1.858, 9.726], [1.577, 3.792, 9.009], [4.091, 6.108, 11.273], [0.844, 1.93, 6.409], [7.196, 6.24, 7.902], [6.655, 10.052, 5.552], [10.175, 5.834, 5.423], [1.719, 1.878, 11.37], [9.99, 5.209, 10.112], [2.39, 1.992, 6.972], [0.71, 8.011, 10.489], [2.884, 0.818, 10.888], [7.415, 8.677, 5.946], [9.191, 9.218, 11.769], [10.033, 2.707, 9.98], [3.102, 0.933, 9.286], [9.21, 0.554, 8.078], [8.287, 7.394, 8.321], [0.174, 2.402, 11.444], [6.299, 2.237, 5.688], [8.869, 8.301, 5.301], [2.267, 8.369, 10.716], [10.222, 1.77, 7.609], [8.016, 4.772, 12.008], [7.114, 0.37, 11.548], [6.469, 4.307, 12.011], [7.6, 8.695, 7.588], [8.995, 0.3, 9.66], [2.43, 9.941, 7.213], [9.552, 5.083, 11.683], [1.458, 2.79, 14.398], [6.044, 1.859, 14.764], [6.434, 5.48, 20.512], [6.521, 8.988, 24.138], [5.159, 2.066, 16.787], [0.328, 9.076, 16.869], [3.023, 8.991, 24.139], [8.514, 5.198, 18.379], [6.911, 7.808, 19.774], [10.374, 9.497, 18.892], [2.467, 6.653, 16.779], [4.768, 6.585, 22.135], [0.912, 5.639, 18.359], [4.447, 3.443, 18.153], [4.766, 2.587, 23.711], [10.019, 6.549, 24.096], [1.27, 9.31, 22.326], [3.02, 3.736, 24.149], [10.067, 5.356, 20.564], [6.517, 1.294, 24.082], [1.995, 8.44, 15.029], [3.02, 10.425, 22.606], [1.262, 1.339, 22.126], [6.522, 10.426, 22.609], [4.766, 1.335, 22.126], [1.708, 8.526, 19.349], [10.021, 10.429, 22.612], [10.021, 8.993, 24.144], [9.904, 2.725, 19.917], [4.771, 9.308, 22.32], [8.27, 1.338, 22.13], [4.771, 7.841, 23.716], [1.354, 1.941, 20.089], [8.088, 1.63, 20.113], [1.267, 2.587, 23.716], [2.881, 4.78, 18.058], [6.514, 3.736, 24.139], [1.076, 6.708, 19.992], [8.275, 6.314, 19.945], [10.115, 4.048, 18.363], [8.272, 7.842, 23.717], [9.786, 7.748, 19.676], [6.518, 5.176, 22.615], [3.018, 5.177, 22.622], [5.056, 6.841, 19.992], [6.518, 2.746, 20.26], [1.27, 7.843, 23.721], [10.018, 1.297, 24.087], [4.454, 0.944, 18.384], [3.064, 0.388, 20.512], [0.866, 0.224, 15.048], [10.02, 5.179, 22.622], [8.273, 6.587, 22.134], [10.135, 1.993, 15.096], [9.856, 0.126, 20.475], [6.703, 0.058, 20.177], [8.27, 4.061, 22.329], [8.274, 9.31, 22.324], [3.103, 5.942, 19.988], [3.02, 6.548, 24.092], [6.515, 8.083, 17.201], [3.016, 1.294, 24.077], [1.269, 4.063, 22.334], [6.523, 6.546, 24.087], [3.111, 9.935, 18.736], [3.039, 3.0, 20.634], [4.765, 4.059, 22.324], [8.268, 2.59, 23.716], [10.017, 3.738, 24.148], [4.646, 2.074, 20.09], [1.246, 0.53, 18.671], [1.266, 6.59, 22.138], [5.753, 6.164, 15.597], [8.35, 9.749, 18.098], [6.473, 0.328, 17.045], [3.76, 3.914, 14.118], [4.848, 5.34, 14.246], [5.466, 7.127, 16.74], [8.817, 0.564, 15.928], [6.41, 4.314, 13.938], [4.71, 8.75, 19.183], [8.385, 2.888, 14.454], [1.609, 3.316, 18.621], [2.763, 3.226, 15.06], [10.201, 3.031, 16.632], [4.888, 6.293, 17.934], [8.25, 1.718, 18.06], [3.042, 7.288, 11.689], [2.998, 7.344, 15.579], [6.65, 3.526, 16.318], [1.403, 9.652, 15.964], [2.658, 10.028, 16.731], [6.512, 9.26, 18.848], [3.442, 6.528, 14.384], [3.476, 2.02, 15.715], [7.994, 0.485, 17.186], [6.919, 3.1, 14.856], [2.474, 4.229, 16.172]]}, "run_times": ["melt and quench of 2 cells with the learned potential PET-MAD, 64 runs (170 atoms): 2,314 to 6,516 s each on 4 vCPUs (AMD EPYC, Intel Xeon).", "r²SCAN relaxation, 128 runs (170 atoms): 113 to 1,440 s each on 16 vCPUs (AMD EPYC, Intel Xeon).", "HSE06 single point, 3 runs (170 atoms): 576 to 967 s each on 16 vCPUs (AMD EPYC, Intel Xeon)."]}